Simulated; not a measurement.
{"formula": "Na2Al2Se3S", "space_group": "C2", "property": "band gap", "method": {"name": "HSE06, without phonons or spin–orbit coupling, but for the values that name the coupling", "program": "dft", "known_error": "In our tests on 150 semiconductors to which it gave 1 to 4 eV, HSE06 missed the measured gap by 0.3 eV on average, and was up to about 1 eV too narrow in ionic ones."}, "structure": {"cell": {"a": 11.161, "b": 6.575, "c": 6.498, "beta": 124.13}, "sites": [["Na", "4c", 0.1131, 0, 0.8555], ["Al", "4c", 0.1219, 0.5162, 0.3776], ["Se", "2a", 0, 0.325, 0], ["Se", "4c", 0.2502, 0.2656, 0.6936], ["S", "2b", 0, 0.6949, 0.5]], "relaxed_in": "r²SCAN+rVV10", "starting_structure": "a calculated one from the Open Quantum Materials Database"}, "values": {"band_gap_eV": 3.91, "gap_type": "direct", "valence_top_at": "Γ", "conduction_bottom_at": "Γ", "least_direct_gap_eV": 3.91, "band_gap_with_spin_orbit_eV": 3.87}, "ground_state": {"method": "r²SCAN+rVV10", "program": "dft", "energy_above_hull_meV_per_atom": 6, "band_gap_eV": 3.51, "magnetic_order": "none"}, "notes_on_the_results": {"notes": ["The gap with spin–orbit coupling is HSE06's, less the 0.04 eV that the coupling takes from the gap in r²SCAN on this structure."]}, "run_times": {"this_property": ["HSE06 single point with band energies (8 atoms, 3×3×3 k-mesh, bands at 6 k-points): 21 s on 16 vCPUs (Intel Xeon).", "r²SCAN single point, 2 runs (8 atoms): 8 s (48 k-points) and 33 s (192 k-points) on 4 vCPUs (Intel Xeon).", "r²SCAN single point with band energies, 2 runs (8 atoms, 48 k-points): 8 s (bands at 11 k-points) and 42 s (bands at 116 k-points) on 4 vCPUs (Intel Xeon).", "r²SCAN+SOC single point with band energies (8 atoms, 48 k-points, with a search for the band edges over many further k-points): 34 s on 16 vCPUs (Intel Xeon).", "Together these used 21 vCPU-minutes.", "Of these, the runs added for a study of the band edges with spin–orbit coupling (methods run: r²SCAN, r²SCAN+SOC) used 15 vCPU-minutes.", "A calculation may also rest on runs that weren't added for it."]}}